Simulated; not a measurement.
{"formula": "CdBeTe2", "space_group": "Pmc2_1", "property": "dielectric response", "method": {"name": "r²SCAN perturbation theory for the field, and r²SCAN+rVV10 finite displacements for the vibrations, at 0 K", "program": "dft", "known_error": "In our tests against measurements, in r²SCAN, electronic permittivities of main-group and closed-shell compounds were typically 4% too high (65 crystals), and static ones under 20 were 4% off (85, mostly measured at room temperature)."}, "notes": ["The indices and the reflectance, at normal incidence, hold well below the gap and above the vibrations, and the polarisability is by Clausius and Mossotti's relation. A single permittivity is a mean over directions, and the single index and the reflectance follow from the mean electronic permittivity. The principal indices are listed lowest first, and the birefringence is their spread.", "Tensors have x along a and y in the plane of a and b, and a Born tensor is that of the atom at its site's listed position, with a row for each direction of the field. An element's sites are numbered in the structure's order.", "The listed frequencies are harmonic, at Γ and transverse, with each degenerate set given once. Stability away from Γ wasn't calculated.", "The static permittivity is for a cell that keeps its shape, so it leaves out any part from a piezoelectric strain.", "The values leave out spin–orbit coupling.", "The remaining notes are on the crystal's structure and ground state.", "The gap in r²SCAN+rVV10 is typically 20 to 30% too narrow, by our tests.", "With spin–orbit coupling a gap in r²SCAN+rVV10 is usually too narrow, so it needn't be nearer the real one than the gap without."], "structure": {"cell": {"a": 4.213, "b": 7.512, "c": 7.067}, "sites": [["Cd", "2a", 0, 0.1721, 0], ["Be", "2b", 0.5, 0.343, 0.4931], ["Te", "2a", 0, 0.1895, 0.3964], ["Te", "2b", 0.5, 0.3661, 0.8405]], "relaxed_in": "r²SCAN+rVV10", "starting_structure": "a calculated one from the Alexandria database"}, "values": {"static_permittivity": 9.62, "electronic_permittivity": 7.23, "ionic_permittivity": 2.39, "refractive_index": 2.69, "principal_refractive_indices": [2.641, 2.712, 2.713], "birefringence": 0.071, "reflectance_below_the_gap": 0.21, "electronic_polarisability_Å3_per_formula_unit": 18.0, "static_permittivity_tensor": [[9.51, 0, 0], [0, 9.49, 0], [0, 0, 9.87]], "electronic_permittivity_tensor": [[6.98, 0, 0], [0, 7.36, 0], [0, 0, 7.36]], "born_charges_e": [{"site": "Cd", "mean": 2.09, "tensor": [[1.87, 0, 0], [0, 2.21, -0.13], [0, 0.01, 2.18]]}, {"site": "Be", "mean": 1.59, "tensor": [[1.72, 0, 0], [0, 1.38, -0.1], [0, 0.04, 1.67]]}, {"site": "Te1", "mean": -1.8, "tensor": [[-1.95, 0, 0], [0, -1.72, -0.13], [0, -0.03, -1.73]]}, {"site": "Te2", "mean": -1.88, "tensor": [[-1.63, 0, 0], [0, -1.88, -0.11], [0, -0.14, -2.12]]}], "infrared_active_frequencies_cm-1": [40, 58, 62, 87, 116, 135, 142, 145, 151, 156, 160, 163, 365, 418, 429, 432, 465], "permittivity_that_each_adds": [0.01, 0.2, 0.02, 0.24, 0.2, 0.02, 0.02, 0.24, 0.05, 0.3, 0.23, 0.0, 0.41, 0.15, 0.14, 0.05, 0.12], "other_optical_frequencies_cm-1": [35, 55, 145, 375], "highest_polar_longitudinal_frequency_cm-1": 478}, "ground_state": {"method": "r²SCAN+rVV10", "program": "dft", "energy_above_hull_meV_per_atom": 40, "magnetic_order": "none"}, "notes_on_the_results": {"notes": ["Of the 2.39 that the ions add to the mean permittivity, 0.41 comes from the vibration at 365 cm⁻¹ (kinetic energy 94% Be), 0.30 from that at 156 cm⁻¹ (55% Te and 45% Cd) and 0.24 from that at 145 cm⁻¹ (59% Te and 41% Cd). The lowest vibration that adds 0.1 or more is at 58 cm⁻¹ (67% Te and 29% Cd), and adds 0.20. The polar vibrations' mean frequency, weighted by what each adds and taken over inverse squares, is 124 cm⁻¹.", "The lowest optical vibration's kinetic energy is 56% Cd and 44% Te, and the highest one's 97% Be.", "The remaining notes are on the crystal's structure and ground state.", "Another structure of this formula, one built by analogy in space group I-42d, lies 22 meV per atom below the crystal."]}, "run_times": {"this_property": ["r²SCAN+rVV10 finite-difference Γ-point phonons with their ground state (8 atoms, 72 k-points): 69 s on 16 vCPUs (Intel Xeon).", "r²SCAN DFPT permittivity and Born charges with their ground state (8 atoms, 72 k-points, further k-points of its own for the field's response): 33 s on 16 vCPUs (AMD EPYC).", "Together these used 27 vCPU-minutes."]}}